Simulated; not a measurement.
{"formula": "La3Rh7Pt2", "space_group": "R-3m", "property": "optical response and colour of a metal", "method": {"name": "r²SCAN", "program": "dft", "known_error": "In our tests on 21 metals, its reflectance near 633 nm missed the measured one by 4 percentage points in the median, but by 19 to 28 in copper, TiN and AuAl₂, and in an earlier test by 38 in VN."}, "notes": ["The spectrum is that of independent particles, without local fields or spin–orbit coupling. The free electrons' damping isn't calculated, but taken as 0.1 eV. The transitions between bands are smeared by 0.1 eV, and their lifetimes, which would smooth peaks and dips, are left out.", "A reflectance is a flat surface's at normal incidence, and the colour is that of its mirror reflection in daylight. They and ε are means over polarisations. The film is free-standing and has that mean ε, and the sunlight is AM1.5G. The sphere is far smaller than the wavelength, and a value for a range is a mean over photon energy.", "r²SCAN misplaces the f levels of La, so the transitions from or to them are unreliable.", "The lowest plasmon is taken as the first energy at which ε₁ rises through zero with an ε₂ under 2, or under 5 if that zero is sharp. The strongest peak of energy loss can lie far higher. Over 8 eV ε₁ often grazes zero, so the plasmon can be many eV wide, and another zero could have counted. Its energy hasn't been tested against measurement."], "structure": {"cell": {"a": 5.353, "c": 26.6}, "sites": [["La", "3a", 0, 0, 0], ["La", "6c", 0, 0, 0.1385], ["Rh", "3b", 0, 0, 0.5], ["Rh", "18h", 0.1665, 0.8335, 0.2511], ["Pt", "6c", 0, 0, 0.3328]], "relaxed_in": "r²SCAN", "starting_structure": "a calculated one from the Open Quantum Materials Database"}, "values": {"unscreened_plasma_energy_of_free_electrons_eV": 3.19, "least_unscreened_plasma_energy_over_polarisations_eV": 2.94, "polarisation_of_plasmon_and_onset": "across c", "lowest_plasmon_eV": 10.4, "interband_onset_eV": null, "reflectance_percent": {"450 nm": 57, "550 nm": 60, "633 nm": 64, "650 nm": 64}, "permittivity_at_633_nm": {"ε1": -8.6, "ε2": 27}, "interband_ε2": {"0.5 eV": 75, "0.75 eV": 71, "1 eV": 55, "1.25 eV": 45, "1.5 eV": 42, "2 eV": 26, "3 eV": 18, "5 eV": 8.7}, "plasmonic_quality_−ε1/ε2_at_633_nm": 0.32, "colour_CIELAB": {"L*": 82, "a*": 2, "b*": 3, "C*": 4}, "sunlight_absorbed_by_an_opaque_piece_percent": 36, "daylight_through_a_10_nm_film_percent": 19, "width_of_hyperbolic_range_eV": 0.0, "absorption_of_a_small_sphere_in_water_um2_per_um3": {"400 to 700 nm": 12, "700 to 1350 nm": 3.4}, "mean_interband_ε2_from_800_to_2500_nm": 57}, "ground_state": {"method": "r²SCAN", "program": "dft", "energy_above_hull_meV_per_atom": 23, "magnetic_order": "none"}, "notes_on_the_results": {"notes": ["The free electrons' plasma energy is 3.19 eV (3.3 across c and 2.9 along c). The plasmon is given for light polarised across c, where the crystal conducts best. That polarisation's ε₁ first rises through zero at 0.52 eV, but with an ε₂ of 76 that is too damped to count as a plasmon. The lowest zero that is sharp, or has little loss, is the plasmon at 10.40 eV.", "For light polarised across c, the ε₂ of the transitions between bands is already over 1 at 0.3 eV, the lowest energy that is looked at, so no onset is given. A clear window, in which it stays under 1 just above the plasmon, is looked for only where the plasmon lies under 5 eV.", "At 633 nm, by axis, ε is −3.4 + 24i across c and −19 + 32i along c. Depending on the polarisation, it reflects 60% across c and 73% along c, a contrast of 13 points.", "The absorption of a small sphere of it in water has no strong, clear peak between 0.5 and 5 eV, but rises to 62 μm² per μm³ by 5 eV. The sphere's plasmon needs ε₁ near −3.5 and a small ε₂.", "From 0.78 eV to 1.04 eV, ε₁ is negative for one polarisation and positive for another, and that is the widest of several such stretches. But to count as hyperbolic it has to be larger in size than ε₂ in both, and no such range is 0.05 eV wide. Within that stretch it comes nearest at 0.92 eV, where ε is −5.1 + 57i across c and 6.2 + 65i along c."]}, "run_times": {"this_property": ["r²SCAN single point with independent-particle optics (12 atoms, 256 k-points, 242 bands, k·p interpolation between the k-points): 2.6 min on 4 vCPUs (AMD EPYC)."]}}